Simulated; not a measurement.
{"formula": "RbLiMoCl6", "space_group": "C2", "property": "Bader charges", "method": {"name": "r²SCAN+U+rVV10 (U = 2.7 eV on Mo), with Bader's analysis of the density", "program": "our DFT code", "known_error": "In our tests on over 100 crystals, our DFT code's and VASP's mean charges of an element differed by 0.01 e in the median, and by about 0.3 e at most, in perchlorates, where our DFT code's match a calculation with all the electrons."}, "notes": ["Sites are numbered by element in the order of the structure's list, and are given only where an element's atoms differ by 0.05 e or more.", "A Bader charge is not an oxidation state: in a salt it's usually smaller, and in an alloy it also counts how the atoms share the space.", "Our own script averages the atoms' charges, and gives any maximum of the density on a bond between two like atoms of a non-metal or metalloid to those atoms.", "The remaining notes are on the crystal's structure and ground state.", "r²SCAN+U+rVV10 can choose the wrong magnetic order, or give one to a crystal that really has none.", "With a U, an order of the d orbitals can distort a crystal far more than it really does."], "caution": "The crystal's structure or ground state is in some doubt; see the notes after the results.", "structure": {"cell": {"a": 6.454, "b": 10.971, "c": 7.22, "beta": 91.02}, "sites": [["Rb", "2a", 0, 0, 0], ["Li", "2b", 0, 0.6756, 0.5], ["Mo", "2b", 0, 0.333, 0.5], ["Cl", "4c", 0.1355, 0.4959, 0.6891], ["Cl", "4c", 0.1741, 0.1905, 0.6931], ["Cl", "4c", 0.1968, 0.8229, 0.6952]], "relaxed_in": "r²SCAN+U+rVV10 (U = 2.7 eV on Mo)", "starting_structure": "a calculated one from the Alexandria database"}, "values": {"mean_charges_e": {"Rb": 0.89, "Li": 0.91, "Mo": 2.03, "Cl": -0.64}, "charges_of_unlike_sites_e": {"Cl1": -0.64, "Cl2": -0.6, "Cl3": -0.67}, "mean_basin_volumes_Å3": {"Rb": 28.5, "Li": 3.5, "Mo": 12.4, "Cl": 31.8}}, "ground_state": {"method": "r²SCAN+U+rVV10", "program": "our DFT code", "energy_above_hull_meV_per_atom": 49, "magnetic_order": "ferromagnetic", "kind_of_order_is_decided_in_this_method": false}, "notes_on_the_results": {"notes": ["The basins leave out 8% of the cell, where the density is under 0.001 electrons per bohr³.", "The remaining notes are on the crystal's structure and ground state.", "The crystal's relaxation began in space group P312 with 9 atoms in the primitive cell, and didn't keep that symmetry.", "The magnetic order is undecided, since the lowest states are too close to rank with confidence.", "The gap depends on the order: in r²SCAN+U+rVV10 and on the same k-points, another state, with opposed spins and no net moment, has a gap that is 0.08 eV wider.", "The gap in r²SCAN+U+rVV10 may be too narrow, but a U on Mo or W can also open a gap in a crystal that is really a metal."]}, "run_times": {"this_property": ["Our DFT code, r²SCAN+U+rVV10 single point with Bader charges (9 atoms, 192 k-points, spin-polarised): 34 s on 16 vCPUs (Intel Xeon)."]}}